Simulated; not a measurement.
{"formula": "K3ZnF6", "space_group": "P-1", "property": "relaxed structure and formation energy", "method": {"name": "r²SCAN", "program": "dft", "known_error": "On oxides and halides in our tests, it missed measured formation enthalpies by 0.07 eV per atom and volumes by 1% on average. Its competing phases and elements may have used any of our builds. Put on one zero, their energies agreed within 0.13 meV per atom in nine of ten, but about one magnetic run in fifty ended in another state."}, "notes": ["A learned potential took the relaxation's first steps, and DFT finished it. No distortion of lower symmetry was looked for, except any that an order of spins or orbitals brings, so the crystal may be unstable against one.", "The hull is built from a list of measured and predicted phases of these elements, in the same method. Most of those were relaxed by a learned potential and then loosely by DFT, which in a few left the potential's cell as it was.", "A label such as K1 counts that element's sites, in the structure's order.", "The formation energy is relative to bcc K, hcp Zn and F₂ molecules.", "Without a U, r²SCAN can turn an insulating oxide or halide with moments into a metal.", "r²SCAN can give a metal moments that are too large, or that the real one lacks, and can choose the wrong order."], "caution": "Some of these results are doubtful; see the notes after them.", "values": {"formation_energy_eV_per_atom": -2.616, "energy_above_hull_meV_per_atom": 11, "cohesive_energy_eV_per_atom": 3.55, "band_gap_eV": 0.0, "states_at_fermi_level_per_eV_per_atom": 0.37, "unenhanced_sommerfeld_coefficient_mJ_per_K2_per_mol_of_atoms": 0.86, "density_g_per_cm3": 3.04, "volume_Å3_per_atom": 16.18, "magnetic_order": "ferromagnetic", "kind_of_order_is_decided_in_this_method": false, "net_moment_μB_per_formula_unit": 1.0, "dimensions_of_bonding": 3, "is_polar": false, "nearest_neighbours_Å": {"Zn–F": 1.85, "K–F": 2.52}, "neighbours": {"K1": "6 F (2 at 2.52, 2 at 2.55 and 2 at 2.56 Å) [KF₆ octahedron, angles 82 to 98°]", "K2": "8 F (7 at 2.68 to 2.90 and 1 at 3.32 Å) [3 more F at 3.55 to 3.64 Å]", "Zn": "6 F (2 at 1.85, 2 at 1.94 and 2 at 2.02 Å) [ZnF₆ octahedron]", "F1": "1 Zn at 1.85 Å and 3 K (1 at 2.55 and 2 at 2.70 Å)", "F2": "1 Zn at 1.94 Å and 4 K (3 at 2.56 to 2.84 and 1 at 3.32 Å)", "F3": "1 Zn at 2.02 Å and 4 K at 2.52 to 2.90 Å"}, "shortest_distances_of_other_pairs_Å": {"K–Zn": 3.6, "K–K": 3.64}, "lowest_mixture_of_other_formulas": [{"formula": "K2ZnF5", "space_group": "Pnma", "share_of_atoms": 0.8, "formation_energy_eV_per_atom": -2.552, "structure_is_by_analogy": true}, {"formula": "KF", "space_group": "Fm-3m", "share_of_atoms": 0.2, "formation_energy_eV_per_atom": -2.929, "structure_is_from": "the Materials Project"}], "energy_above_that_mixture_meV_per_atom": 11}, "structure": {"cell": {"a": 5.753, "b": 6.175, "c": 6.246, "alpha": 60.6, "beta": 63.29, "gamma": 60.49}, "sites": [["K", "1a", 0, 0, 0], ["K", "2i", 0.2448, 0.2276, 0.2706], ["Zn", "1h", 0.5, 0.5, 0.5], ["F", "2i", 0.214, 0.6276, 0.3601], ["F", "2i", 0.335, 0.2509, 0.7993], ["F", "2i", 0.2825, 0.7744, 0.6718]], "relaxed_in": "r²SCAN", "before_relaxation": {"source": "a calculated one from the Alexandria database", "space_group": "P-1", "cell": {"a": 6.149, "b": 6.157, "c": 6.345, "alpha": 60.99, "beta": 61.56, "gamma": 60.33}, "sites": [["K", "1a", 0, 0, 0], ["K", "2i", 0.2495, 0.2367, 0.2713], ["Zn", "1h", 0.5, 0.5, 0.5], ["F", "2i", 0.2126, 0.6615, 0.3527], ["F", "2i", 0.3072, 0.2717, 0.808], ["F", "2i", 0.3242, 0.7762, 0.6632]]}}, "notes_on_the_results": {"notes": ["The states at the Fermi level are averaged over about 0.1 eV. Its bands overlap so little that this average may be what gives it most of them, so they and the Sommerfeld coefficient are only rough.", "Another structure of this formula, one built by analogy with a form of K₃GaF₆, in space group I4/m, lies 9 meV per atom below the crystal. That structure has a formation energy of −2.625 eV per atom and 15.9 Å³ per atom, and is listed with 50 atoms in its primitive cell. On its own mesh of k-points, that structure's gap is 0.1 eV in r²SCAN (a full calculation may find another magnetic order, and a gap that differs by about 1 eV).", "The magnetic order is undecided, since the lowest states are too close to rank with confidence.", "Any gap is under 0.05 eV, as the valence and conduction bands touch or nearly do. They are at most 0.02 eV apart."]}, "run_times": {"relaxation_and_ground_state": ["The learned potential PET-MAD, first guess at the structure, which DFT may not use (10 atoms): 13 s on 4 vCPUs (AMD EPYC).", "r²SCAN single point (10 atoms, 60 k-points, spin-polarised): 23 s on 4 vCPUs (Intel Xeon).", "r²SCAN single point, 22 runs: from 8 s (10 atoms, 210 k-points, light settings) to 54 s (20 atoms, 288 k-points, spin-polarised) on 16 vCPUs (Intel Xeon), summing to 6.6 min.", "r²SCAN relaxation, 3 runs (spin-polarised): from 33 s (20 atoms, 120 k-points, 3 steps) to 1.9 min (10 atoms, 252 k-points, 13 steps) on 16 vCPUs (Intel Xeon), summing to 4.2 min.", "r²SCAN single point with band energies, 2 runs (10 atoms, 576 k-points, spin-polarised): 37 s (bands at 51 k-points) and 39 s (bands at 775 k-points) on 16 vCPUs (Intel Xeon).", "Together these used 3.3 vCPU-hours."]}}